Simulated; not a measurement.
{"formula": "Ti6CO3N2", "space_group": "C2/m", "property": "surface energy and work function", "of": {"face": "(2 0 -1)", "termination": "half a plane of O, with 3 Ti at 1.37 Å beneath it as cut"}, "method": {"name": "r²SCAN on a slab", "program": "dft", "known_error": "In our r²SCAN tests, work functions were 0.2 eV too low on average and up to 0.7 (37 faces of 16 crystals), and five elements' mean surface energies within 21% of measurement; compounds' are untested."}, "notes": ["The surface stress is rough: in our test on one face of a metal, it went from 0.8 to 1.9 N/m with the mesh and the thickness.", "The cut leaves half of one plane on each side, and a face that ends in a whole plane can have very different values.", "The cut breaks 38.2 Ti–O (2.21 to 2.23 Å) bonds per nm², for the two new faces together.", "The slab is bare and stoichiometric. A learned potential (PET-OMat) chose its cut and starting positions, from which r²SCAN relaxed it. A reconstruction may have been missed, and no other thickness was tried."], "structure": {"cell": {"a": 13.225, "b": 3.011, "c": 6.075, "beta": 103.93}, "sites": [["Ti", "4i", 0.1603, 0, 0.0972], ["Ti", "4i", 0.1731, 0, 0.567], ["Ti", "4i", 0.4949, 0, 0.7634], ["C", "2a", 0, 0, 0], ["O", "2c", 0, 0, 0.5], ["O", "4i", 0.3332, 0, 0.168], ["N", "4i", 0.3336, 0, 0.6675]], "relaxed_in": "r²SCAN", "starting_structure": "a calculated one from the Alexandria database", "slab": {"atoms": 72, "thickness_A": 14.9, "surface_cell": {"a": 6.02, "b": 7.97, "gamma": 79.1}}}, "values": {"surface_energy_J_per_m2": 1.73, "work_function_eV": 4.77, "tensile_surface_stress_averaged_over_directions_N_per_m": 1.2, "outer_atoms_move_out_from_slab_middle_A": {"O": -0.25}}, "ground_state": {"method": "r²SCAN", "program": "dft", "energy_above_hull_meV_per_atom": 25, "magnetic_order": "none"}, "run_times": {"this_property": ["The learned potential PET-OMat, first guess at the structure, which DFT may not use (12 atoms): 8 s on 4 vCPUs (Intel Xeon).", "The learned potential PET-OMat, screening and relaxations of candidate slabs, 3 runs (at most 112 atoms): from 47 s (1 face) to 3.7 min (16 faces) on 16 vCPUs (AMD EPYC), summing to 6.2 min.", "r²SCAN relaxation in a fixed cell, 4 runs (cell with vacuum): from 83 s (24 atoms, 72 k-points, 6 steps) to 23 min (72 atoms, 30 k-points, 8 steps) on 16 vCPUs, summing to 40 min.", "r²SCAN single point, 8 runs: from 37 s (24 atoms, 162 k-points, cell with vacuum) to 3.5 min (72 atoms, 63 k-points, cell with vacuum) on 16 vCPUs, summing to 13 min.", "Together these used 16 vCPU-hours.", "These runs were for 4 cuts of its faces together."]}}